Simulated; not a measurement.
{"formula": "TmAu", "space_group": "Pm-3m", "property": "relaxed structure and ground state", "method": {"name": "BLYP", "program": "our DFT code", "in_general": "The crystal is relaxed with density functional theory in our DFT code, a plane-wave PAW code, using BLYP, a GGA functional, with spin. DFT starts from a learned potential's guess (PET-MAD or PET-OMat) where that lies near the starting structure, and from the starting structure too where the guess goes far. A few collinear magnetic orders are tried wherever a moment survives, and the relaxation keeps the starting symmetry unless such an order lowers it. All this is at 0 K, for perfectly ordered crystals, without zero-point energy, spin–orbit coupling, a Hubbard U or long-range dispersion forces.", "caveats": ["Holding 4f in the core can leave false steps in formation energy against La and Lu, which keep it in the valence. We haven't measured them in BLYP. A frozen 4f shell overstates the lanthanides' contraction. In our r²SCAN tests against measured cells, insulators' volumes were typically 2% too large with Pr or Nd and 1 to 2% too small with Dy to Tm, against 0.5% too large with Y, La or Lu.", "Our PAW files hold the 4f electrons of Tm in the core, as those of a trivalent ion, so its 4f moments and levels are left out unless a method treats that shell by name."]}, "notes": ["Tm is calculated as trivalent, with its 4f electrons held in the core, so their moment and levels are left out. Its PAW file is pslibrary's, regenerated by Quantum ESPRESSO 7.5's atomic code with an added f projector that was set by agreement with VASP.", "Holding 4f in the core can leave false steps in formation energy against La and Lu, which keep it in the valence. We haven't measured them in BLYP. A frozen 4f shell overstates the lanthanides' contraction. In our r²SCAN tests against measured cells, insulators' volumes were typically 2% too large with Pr or Nd and 1 to 2% too small with Dy to Tm, against 0.5% too large with Y, La or Lu."], "structure": {"cell": {"a": 3.609}, "sites": [["Tm", "1a", 0, 0, 0], ["Au", "1b", 0.5, 0.5, 0.5]], "relaxed_in": "BLYP", "starting_structure": "a measured one from the Crystallography Open Database", "before_relaxation": {"space_group": "Pm-3m", "cell": {"a": 3.52}, "sites": [["Tm", "1a", 0, 0, 0], ["Au", "1b", 0.5, 0.5, 0.5]]}}, "values": {"volume_Å3_per_atom": 23.5, "density_g_per_cm3": 12.93, "formation_energy_eV_per_atom": -0.978, "band_gap_eV": 0.0, "magnetic_order_without_4f_moments": "none"}, "measured": ["Measured at an unlisted temperature: a = 3.520 Å (McMasters et al., Journal of the Less Common Metals, 1971; COD 1510316). The relaxed volume is 7.8% larger."], "notes_on_the_results": {"notes": ["Relaxed TmAu: space group Pm-3m, 2 atoms in the primitive cell, 23.50 Å³ per atom, 12.93 g/cm³", "Neighbours: Tm has 8 Au at 3.13 Å and 6 Tm at 3.61 Å. Au has 8 Tm at 3.13 Å and 6 Au at 3.61 Å.", "Formation energy: −0.978 eV per atom, from hcp Tm (space group P6_3/mmc) and fcc Au (space group Fm-3m).", "Magnetism: no moments. No lower state came from starting with parallel spins. Tm's 4f moment is left out, since its 4f electrons are held in the core.", "Band gap (BLYP): none, so it is a metal. The density of states at the Fermi level, averaged over about 0.1 eV, is 0.49 per eV per atom."]}, "run_times": {"this_calculation": ["Our DFT code, BLYP single point, 4 runs (2 atoms): from 2 s (256 k-points, spin-polarised) to 5 s (1,024 k-points, spin-polarised, light settings) on 4 vCPUs (Intel Xeon), summing to 14 s.", "Our DFT code, BLYP relaxation, 2 runs (2 atoms): 15 s (4,394 k-points, 4 steps) and 20 s (2,048 k-points, 8 steps) on 4 vCPUs (Intel Xeon).", "Our DFT code, BLYP single point with band energies (2 atoms, 11×11×11 k-mesh, bands at 176 k-points): 3 s on 4 vCPUs (Intel Xeon).", "Together these used 3.5 vCPU-minutes."]}}